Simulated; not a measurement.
{"formula": "Ti3Bi", "space_group": "Cmcm", "property": "plasma frequency and Fermi velocity", "method": {"name": "r²SCAN", "program": "The DFT code and BoltzTraP2 26.3.1", "known_error": "In our tests on 28 metals, its plasma frequencies missed the measured ones by 13% in the median and were mostly too high, most of all in the magnets Fe and FeSn, at 1.7 and 2.6 times the measured."}, "notes": ["BoltzTraP2 interpolated the bands from 519 irreducible k-points. The sums over the Fermi surface are at 300 K, without spin–orbit coupling, averaged over magnetic domains. The plasma frequency is Drude's, unscreened. All electrons are taken to have one mean free path λ, which isn't calculated. Correlations that make electrons heavier are left out.", "These are the figures of the magnetic order that is given, and can change much with that order.", "The remaining notes are on the crystal's structure and ground state.", "r²SCAN can give a metal moments that are too large, or that the real one lacks, and can choose the wrong order."], "caution": "The crystal's structure or ground state is in some doubt; see the notes after the results.", "structure": {"cell": {"a": 6.249, "b": 9.967, "c": 4.819}, "sites": [["Ti", "4c", 0, 0.1283, 0.25], ["Ti", "8g", 0.2412, 0.4098, 0.25], ["Bi", "4c", 0, 0.6695, 0.25]], "relaxed_in": "r²SCAN", "starting_structure": "a calculated one from the Open Quantum Materials Database"}, "values": {"plasma_frequency_eV": 1.95, "rms_fermi_velocity_1e5_m_per_s": 2.01, "resistivity_times_mean_free_path_1e-16_ohm_m2": 27.8, "lowest_plasma_frequency_eV": 1.7, "highest_plasma_frequency_eV": 2.31, "resistivity_times_mean_free_path_along_best_axis_1e-16_ohm_m2": 20.0, "resistivity_times_mean_free_path_along_worst_axis_1e-16_ohm_m2": 35.9}, "ground_state": {"method": "r²SCAN", "program": "dft", "energy_above_hull_meV_per_atom": 26, "magnetic_order": "antiferromagnetic"}, "notes_on_the_results": {"notes": ["The plasma frequency is 2.31 eV along c, 1.77 along b and 1.70 along a, with a root mean square of 1.95. On their own k-mesh, these sums have 0.68 states per eV and atom at the Fermi level.", "The resistivity times λ is 20.0 × 10⁻¹⁶ Ω m² along c, 33.3 along b and 35.9 along a, with a harmonic mean of 27.8.", "The remaining notes are on the crystal's structure and ground state.", "The crystal lies 26 meV per atom above another structure of this formula, one from our own calculations in space group C2/m.", "In its magnetic order, a distortion strains the crystal by up to 1.1% and shifts atoms by up to 0.05 Å, which is averaged out in the structure that is given."]}, "run_times": {"this_property": ["r²SCAN single point with band energies, 5 runs (16 atoms, 280 k-points, spin-polarised): from 62 s (bands at 76 k-points) to 2.0 min (bands at 320 k-points) on 16 vCPUs, summing to 7.1 min.", "BoltzTraP2, band interpolation and Boltzmann transport, 3 runs (16 atoms, 20 bands): from 5 s (76 irreducible k-points) to 6 s (205 irreducible k-points) on 4 vCPUs (AMD EPYC), summing to 16 s.", "Together these used 1.9 vCPU-hours."]}}